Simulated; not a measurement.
{"material": "Au(001) on IrO₂(110) (rutile structure)", "family": "metal films on metallic oxides", "design": {"metal": "Au(001)", "substrate": "IrO2(110)"}, "interface": "Au(001) on IrO₂(110) (rutile structure)", "metal_structure": "fcc", "model": "A clean film on a clean face, at 0 K. It is strained to a common cell with at least six of its atoms to a layer, and never to a smaller one or a multiple of that, even where the two lattices match, so it usually meets the face at many different sites. The work of adhesion is the work to part them, or twice the metal's surface energy if that is less. The contact angle follows from it by the Young–Dupré equation.", "method": "r²SCAN+rVV10 with PAW at 450 eV, in the DFT code. The learned potential PET-MAD searched for the face's reconstruction and the film's placing, and DFT relaxed the lowest that it found, with the ceramic's lower half held and the film's outer layers rigid. There is no dipole correction. Each material's crystal and surface energy, and an insulator's band edges, were calculated once beforehand, and aren't among this design's timed runs.", "check_against_measurements": {"summary": "No measurement of wetting was found for these crystals, so the values are unchecked. On insulating oxides and halides, the same method's changes were 0.73 J/m² off, against 0.84 for predicting none.", "properties": {}}, "known_limit": "The work to part is the strained film's, while the metal's surface energy is the unstrained one. The contact angle, the cap on the work of adhesion and any interface energy therefore mix the two, and may be biased where the strain changes the film's area by over 5%, as it does in this cell. The size of that bias wasn't calculated. There is no Hubbard U, and no spin unless the metal is a magnet, so the oxide's metal ions at the cut face may be poorly described.", "work_of_adhesion_J_per_m2": 1.77, "work_to_part_J_per_m2": 1.77, "work_to_part_before_sides_relax_J_per_m2": 2.1, "work_to_part_by_PET_MAD_J_per_m2": 1.12, "contact_angle_degrees": 74, "metal_surface_energy_J_per_m2": 1.39, "ceramic_surface_energy_mean_of_both_faces_J_per_m2": 2.08, "first_layer_above_highest_ceramic_atom_angstrom": 1.59, "first_layer_to_nearest_ceramic_atom": {"Au–O": {"least_angstrom": 2.17, "mean_angstrom": 2.58}, "Au–Ir": {"least_angstrom": 2.64, "mean_angstrom": 3.02}}, "in_the_top_angstrom_of_a_cell_of_the_bare_face": "1 O", "area_angstrom2": 79.9, "film_principal_strains": [0.0286, 0.0273], "angle_as_laid_between_film_shortest_in_plane_bond_and_face_shortest_repeat_degrees": 45.0, "k_mesh": [3, 3, 1], "crystals": ["IrO₂ is indexed in P42/mnm, with a = 4.473 Å, c = 3.159 Å, as DFT relaxed it. It started from the Crystallography Open Database's entry 2101854, which PET-MAD relaxed first."], "structure_relaxed_by_PET_MAD": {"cell_angstrom": [[-6.326, 6.318, 0.0], [-6.326, -6.318, 0.0], [0.0, 0.0, 27.55]], "elements": ["O", "O", "O", "O", "O", "O", "O", "O", "O", "O", "O", "O", "Ir", "Ir", "Ir", "Ir", "Ir", "Ir", "Ir", "Ir", "O", "O", "O", "O", "O", "O", "O", "O", "O", "O", "O", "O", "O", "O", "O", "O", "Ir", "Ir", "Ir", "Ir", "Ir", "Ir", "Ir", "Ir", "O", "O", "O", "O", "O", "O", "O", "O", "O", "O", "O", "O", "O", "O", "O", "O", "Ir", "Ir", "Ir", "Ir", "Ir", "Ir", "Ir", "Ir", "O", "O", "O", "O", "Au", "Au", "Au", "Au", "Au", "Au", "Au", "Au", "Au", "Au", "Au", "Au", "Au", "Au", "Au", "Au", "Au", "Au", "Au", "Au", "Au", "Au", "Au", "Au", "Au", "Au", "Au", "Au", "Au", "Au", "Au", "Au", "Au", "Au", "Au", "Au"], "positions_angstrom": [[-9.486, -3.158, 5.5], [-3.16, 0.001, 5.5], [-9.486, 0.001, 5.5], [-9.486, 3.16, 5.5], [-5.11, 4.739, 6.649], [-5.11, 1.58, 6.649], [-5.11, -4.738, 6.649], [-5.11, -1.579, 6.649], [-7.527, -1.579, 6.635], [-7.527, -4.738, 6.635], [-7.527, 1.58, 6.635], [-7.527, 4.739, 6.635], [-6.318, -3.158, 6.73], [-12.644, 0.001, 6.73], [-6.318, 0.001, 6.73], [-6.318, 3.16, 6.73], [-9.482, -1.579, 6.664], [-3.156, 1.58, 6.664], [-9.482, 1.58, 6.664], [-3.156, -1.579, 6.664], [-9.482, -3.159, 7.898], [-3.156, 0.0, 7.898], [-9.482, 0.0, 7.898], [-9.482, 3.159, 7.898], [-6.364, -3.159, 8.64], [-0.038, -0.0, 8.64], [-6.364, -0.0, 8.64], [-6.364, 3.159, 8.64], [-8.279, -1.58, 9.856], [-1.953, 1.58, 9.856], [-8.279, 1.58, 9.856], [-1.953, -1.58, 9.856], [-10.699, -1.58, 9.856], [-4.373, 1.58, 9.856], [-10.699, 1.58, 9.856], [-4.373, -1.58, 9.856], [-3.163, 3.159, 9.856], [-3.163, 0.0, 9.856], [-9.489, -0.0, 9.856], [-3.163, -3.159, 9.856], [-6.326, -1.58, 9.856], [-6.326, -4.739, 9.856], [-6.326, 1.58, 9.856], [-6.326, 4.739, 9.856], [-6.29, -3.159, 11.08], [-12.639, -0.014, 11.084], [-6.312, 0.014, 11.085], [-6.317, 3.159, 11.096], [-3.188, 3.159, 11.81], [-3.18, -0.002, 11.806], [-9.506, -0.001, 11.806], [-3.152, -3.16, 11.808], [-5.121, 4.738, 13.17], [-5.122, 1.576, 13.168], [-5.119, -4.737, 13.064], [-5.12, -1.587, 13.064], [-7.548, -1.573, 13.011], [-7.549, -4.753, 13.009], [-7.539, 1.571, 13.144], [-7.539, 4.741, 13.147], [-6.344, -3.162, 13.058], [-0.003, 0.004, 13.103], [-6.329, -0.01, 13.103], [-6.332, 3.157, 13.158], [-9.487, -1.581, 13.041], [-3.162, 1.578, 13.038], [-9.499, 1.578, 13.037], [-3.174, -1.581, 13.039], [-3.05, 3.156, 14.28], [-3.169, 0.0, 14.269], [-9.492, 0.002, 14.268], [-3.204, -3.162, 14.266], [-12.613, 5.627, 15.697], [-10.595, 7.407, 16.145], [-13.878, 3.134, 15.614], [-10.966, 3.132, 15.911], [-8.364, 5.207, 16.154], [-12.612, 0.638, 15.704], [-14.708, 7.347, 16.144], [-12.668, 9.444, 15.803], [-16.937, 5.145, 16.156], [-14.704, 5.126, 17.907], [-12.655, 7.37, 18.053], [-10.482, 9.432, 17.996], [-12.624, 3.12, 18.03], [-10.558, 5.21, 17.962], [-8.374, 7.43, 17.909], [-10.563, 1.032, 17.959], [-8.491, 3.114, 17.964], [-6.328, 5.19, 18.066], [-12.637, 5.226, 20.0], [-10.528, 7.332, 20.0], [-14.746, 3.12, 20.0], [-10.528, 3.12, 20.0], [-8.42, 5.226, 20.0], [-12.637, 1.014, 20.0], [-14.746, 7.332, 20.0], [-12.637, 9.438, 20.0], [-16.854, 5.226, 20.0], [-14.746, 5.226, 22.05], [-12.637, 7.332, 22.05], [-10.529, 9.438, 22.05], [-12.637, 3.12, 22.05], [-10.529, 5.226, 22.05], [-8.42, 7.332, 22.05], [-10.529, 1.014, 22.05], [-8.42, 3.12, 22.05], [-6.311, 5.226, 22.05]]}, "structure_relaxed_by_DFT": {"cell_angstrom": [[-6.326, 6.318, 0.0], [-6.326, -6.318, 0.0], [0.0, 0.0, 27.55]], "elements": ["O", "O", "O", "O", "O", "O", "O", "O", "O", "O", "O", "O", "Ir", "Ir", "Ir", "Ir", "Ir", "Ir", "Ir", "Ir", "O", "O", "O", "O", "O", "O", "O", "O", "O", "O", "O", "O", "O", "O", "O", "O", "Ir", "Ir", "Ir", "Ir", "Ir", "Ir", "Ir", "Ir", "O", "O", "O", "O", "O", "O", "O", "O", "O", "O", "O", "O", "O", "O", "O", "O", "Ir", "Ir", "Ir", "Ir", "Ir", "Ir", "Ir", "Ir", "O", "O", "O", "O", "Au", "Au", "Au", "Au", "Au", "Au", "Au", "Au", "Au", "Au", "Au", "Au", "Au", "Au", "Au", "Au", "Au", "Au", "Au", "Au", "Au", "Au", "Au", "Au", "Au", "Au", "Au", "Au", "Au", "Au", "Au", "Au", "Au", "Au", "Au", "Au"], "positions_angstrom": [[-9.486, -3.158, 5.5], [-3.16, 0.001, 5.5], [-9.486, 0.001, 5.5], [-9.486, 3.16, 5.5], [-5.11, 4.739, 6.649], [-5.11, 1.58, 6.649], [-5.11, -4.738, 6.649], [-5.11, -1.579, 6.649], [-7.527, -1.579, 6.635], [-7.527, -4.738, 6.635], [-7.527, 1.58, 6.635], [-7.527, 4.739, 6.635], [-6.318, -3.158, 6.73], [-12.644, 0.001, 6.73], [-6.318, 0.001, 6.73], [-6.318, 3.16, 6.73], [-9.482, -1.579, 6.664], [-3.156, 1.58, 6.664], [-9.482, 1.58, 6.664], [-3.156, -1.579, 6.664], [-9.482, -3.159, 7.898], [-3.156, 0.0, 7.898], [-9.482, 0.0, 7.898], [-9.482, 3.159, 7.898], [-6.364, -3.159, 8.64], [-0.038, -0.0, 8.64], [-6.364, -0.0, 8.64], [-6.364, 3.159, 8.64], [-8.279, -1.58, 9.856], [-1.953, 1.58, 9.856], [-8.279, 1.58, 9.856], [-1.953, -1.58, 9.856], [-10.699, -1.58, 9.856], [-4.373, 1.58, 9.856], [-10.699, 1.58, 9.856], [-4.373, -1.58, 9.856], [-3.163, 3.159, 9.856], [-3.163, 0.0, 9.856], [-9.489, 0.0, 9.856], [-3.163, -3.159, 9.856], [-6.326, -1.58, 9.856], [-6.326, -4.739, 9.856], [-6.326, 1.58, 9.856], [-6.326, 4.739, 9.856], [-6.298, -3.159, 11.085], [-12.638, -0.01, 11.074], [-6.312, 0.009, 11.074], [-6.316, 3.159, 11.077], [-3.183, 3.158, 11.802], [-3.166, -0.002, 11.801], [-9.492, -0.001, 11.801], [-3.146, -3.16, 11.801], [-5.109, 4.74, 13.107], [-5.109, 1.575, 13.105], [-5.104, -4.74, 13.021], [-5.104, -1.582, 13.021], [-7.546, -1.58, 13.005], [-7.546, -4.742, 13.005], [-7.54, 1.575, 13.096], [-7.54, 4.74, 13.1], [-6.327, -3.161, 13.058], [0.002, 0.004, 13.076], [-6.324, -0.008, 13.074], [-6.324, 3.157, 13.114], [-9.482, -1.581, 13.01], [-3.157, 1.579, 13.009], [-9.492, 1.579, 13.009], [-3.166, -1.582, 13.01], [-3.114, 3.157, 14.248], [-3.155, -0.001, 14.247], [-9.483, 0.002, 14.247], [-3.187, -3.161, 14.246], [-12.632, 5.529, 15.663], [-10.648, 7.379, 16.02], [-14.105, 3.139, 15.66], [-11.08, 3.137, 15.741], [-8.301, 5.208, 16.02], [-12.632, 0.741, 15.669], [-14.634, 7.363, 16.016], [-12.634, 9.45, 15.752], [-16.979, 5.195, 16.026], [-14.738, 5.164, 17.776], [-12.642, 7.379, 17.923], [-10.465, 9.443, 17.827], [-12.64, 3.126, 17.896], [-10.529, 5.185, 17.793], [-8.411, 7.41, 17.774], [-10.531, 1.072, 17.79], [-8.488, 3.125, 17.811], [-6.316, 5.197, 17.93], [-12.636, 5.233, 19.795], [-10.527, 7.339, 19.795], [-14.745, 3.127, 19.795], [-10.527, 3.127, 19.795], [-8.419, 5.233, 19.795], [-12.636, 1.021, 19.795], [-14.745, 7.339, 19.795], [-12.636, 9.445, 19.795], [-16.853, 5.233, 19.795], [-14.745, 5.233, 21.845], [-12.636, 7.339, 21.845], [-10.527, 9.445, 21.845], [-12.636, 3.127, 21.845], [-10.527, 5.233, 21.845], [-8.419, 7.339, 21.845], [-10.527, 1.021, 21.845], [-8.419, 3.127, 21.845], [-6.31, 5.233, 21.845]]}, "run_times": ["search of a film's placings with PET-MAD (108 atoms): 56 s on 16 vCPUs (AMD EPYC).", "r²SCAN+rVV10 relaxation of a slab, 5 runs (36 to 108 atoms): 30 to 480 s each on 16 vCPUs (AMD EPYC, Intel Xeon)."]}